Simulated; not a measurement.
{"film": "W", "face": "W(110)", "precursor": "WH2Cp2", "co_reactants": ["(CH3)3CNH2"], "abbreviations": {"CpH": "cyclopentadiene, C5H6", "Cp": "cyclopentadienyl, C5H5"}, "about": "A calculated cycle of thermal atomic layer deposition (ALD), in growth on one face of the film itself, so it says nothing of nucleation on another material. Its values are calculated, and use a measurement only where they say so. The precursor and the process may never have been tried, and volatility wasn't calculated. * marks an adsorbed species, (g) a gas and (s) a solid. Formulas show which atoms are joined, and no multiple bonds.", "caveat": "In rev-vdW-DF2's tests of this slab with Cl, CO and an adatom, a finer k-mesh than the energies' moved an energy of adsorption by up to 0.04 eV (2.1%), a wider cell (where the site was the same) by 0.010 eV (0.5%), and more held layers by 0.02 eV (0.8%), where the percentages are of those energies' mean size.", "series": ["Thermal ALD on W(110) with (CH3)3CNH2, in which the metal's precursor changes", "Thermal ALD on W(110) from WH2Cp2, in which the co-reactant changes", "Thermal ALD from WH2Cp2 and (CH3)3CNH2, in which the film or its face changes"], "conditions": "WH2Cp2 at 10 Pa for 2 s, then (CH3)3CNH2 at 100 Pa for 10 s, each followed by 5 s in vacuum.", "method": {"slab": "The slab was cut from the crystal at rev-vdW-DF2's lattice (a = 3.172 Å), and is 6.7 Å thick, with its lowest 50% of atoms held.", "dft": "Plane-wave PAW DFT in our DFT code. Each adsorbed fragment and each step was calculated alone on a slab about 11 to 14 Å wide. Learned potentials proposed poses and paths, and rev-vdW-DF2 gave the structures and the adsorbates' harmonic vibrations. r²SCAN+rVV10, optB88-vdW and RPBE are single points on those. optB88-vdW is close kin to rev-vdW-DF2, so their agreement shows little. RPBE has no dispersion, and can leave a molecule unbound on those structures, which acts as a false barrier to its landing, so its kinetics means little for bulky precursors.", "network": "The steps were listed by rule: the loss of each ligand, the scissions of small fragments, chosen transfers of H and of ligands, and the ways to volatile products. A step outside that list may be faster. A metal complex or silane that any of our cycles doses is taken only in the pose in which it lands, even where a step makes it on the face. Some have a form that is lower by 0.2 to about 2 eV, so such a step can be far too slow. A larger ligand breaks down only by the one or two routes that a rough search with the learned potential PET-MAD found easiest, and takes H in one order. That choice matters: for one Ru precursor, adding other cycles' carbon fragments cut the growth 7 to 600 times, and the precursor's own deposition thousands of times.", "rates": "Harmonic transition-state theory, on the adsorbates' own modes less a saddle's lowest, with those under 50 cm⁻¹ raised to that, and ideal gases with their full entropy. There's no tunnelling, and equivalent paths count once. Diffusion and a molecule's landing in its adsorbed state are assumed to have no barrier. An atom joins or leaves a solid, with no barrier, as a bare adatom. On a flat face a lone one usually lies well above the solid, so the last ligand may leave more easily at a real step or island. A metal atom can also do so with one of the face's O, as at a kink, and in a further run with one halogen. Either can give etching, which may or may not be real. Where DFT's layers of a compound film's own elements, or of Al or Zn, gather into islands, atoms also pass straight between those and the solids, which can speed etching as well as growth, though a step's values are a lone adatom's. Other atoms first have to leave theirs.", "simulation": "Our own mean-field rate equations, with 15 sites a nm² and nothing fitted to measurements, ran from the clean face for up to 100 cycles. Residues can go on building up for thousands, so even a growth that isn't marked as still changing may later fall, or stop. By-products never return, one with a metal, Si or B but no C or H leaves no faster than its vapour pressure in that functional allows (where it isn't also a reactant, and the calculated solids and 100 Pa of O2 can make it up; RPBE's is often many powers of ten above the others', and can give false etching), and the face keeps its structure. In a cycle, residues stay on top and block the face, and a solid that their chemical potentials favour is only noted. The precursor was also run by itself, on the steps that all its cycles on this face share, and once more with its metal's carbides, nitrides, oxides and phosphides free to grow and one atomic layer of the film within reach. Any carbon of its own can also become graphite, with no barrier, in a third such run, and in no other. In those three its own O, and its N except on a nitride, are crowded as its other fragments are. No other solid has a surface of its own, so the model can miss the growth of an oxide that ends a real window. The cycles ended sooner only where they repeated exactly, or were very slow to integrate. Any others are marked as still changing if their deposit varied by over 5% plus 0.005 atoms a nm² in the last 30, unless they swing. A swing's mean can depend on the time steps. Bare foreign adatoms that are under 1e-20 a site name no solid, unless the face also holds islands of them, or bare carbon chains.", "crowding": "A fragment's binding weakens as in DFT's layers of it, or of one with the same two or more atoms other than H, and steeply beyond the densest, which a small cell can make too sharp for a large ligand. Any other, and NH3, is raised by the layer's spreading pressure times its van der Waals footprint, and if it's volatile by at most its binding. Any attraction in DFT's layers is left out, unless single atoms gather into islands. A gas with a calculated vapour pressure counts as volatile above 1e-4 Pa, a sharp switch that can itself start or stop the growth. Only this cycle's own layers lend their curves, so another cycle on this face may crowd the same fragment differently. A molecule that may lie on top of the layer takes almost no room, so one that evaporates slowly can pile up past a layer. A metal complex's saddle is raised as its reactants are, and any other by the mean of its two sides. There are no hydrogen bonds between unlike species, so NH3 and H2O are hindered too much. In 5678 of our rev-vdW-DF2 calculations of a fragment or a saddle in a layer of another, made after this rule was chosen, the mean rise was 0.52 eV, and 0.80 eV by this rule, whose mean error was 0.50 eV (77% of the rises' mean size). 40% of those layers were of O, CO, Cl or F, and 75% on pure metals. A full layer can jam, since a step's products need their whole size in it, which can give a false lack of growth. Growth can be very sensitive to those sizes: making one residue 7% smaller cut one cycle's a hundredfold, and giving fragments that differ only in H their own sizes, in place of one, moved some onsets by over 200 K, in several functionals alike. The model also assumes that H crowds only H, that bare metal atoms crowd only each other, that a co-reactant's own O, N, halogen, Si, B, Al or Zn species crowd only each other (but for O beside a halide or oxide precursor), and that all the rest crowd each other. In DFT's layers those groups do crowd each other. The assumption stands in for a real layer's defects and for reactions on top of it, so the groups' amounts can add up to more than a real face holds. One further run has a single group. Where a layer was calculated in two cells, and its lone fragment binds more strongly in the wider one than in the narrower, that gain is left out, as is any smaller repulsion."}, "checks_against_measurements": ["This model missed our pass mark against published processes (70% of each outcome right, and temperatures within 50 K, better than guessing their median and 75% in order). So did an earlier version, whose cases guided its changes. It ran at its own doses, on flat faces, and is fitted to no case, but wasn't built blind to any. Growth counted, self-limited or not, at any temperature that the paper tried, unless one foreign solid stayed favoured. The figures are rev-vdW-DF2's. Its new cases are too few for a pass. Of 6 processes that grew the metal, it grew it in 3, but all of those are just old cases with one more dose. In 6 that grew an oxide or a nitride, it grew no metal, but nothing else either. For 7 precursors, its temperatures of decomposition were a mean 219 K from the published ones (42% of the absolute temperature; +162 K with its sign), or 120 K (23%; +40 K) if their carbon can become graphite, against 85 K for guessing their median. Many of the published ones are only upper bounds, and one is disputed. On the old cases, which are no test of the changes, it grew the metal in 19 of the 24 that did (RPBE in 4, and rev-vdW-DF2 in 2 if every adsorbate crowds every other), and wrongly in 3 of the 11 that didn't. It was off by 78 K (16%; +58 K) in 18 lowest reported temperatures of growth, against 47 K for guessing, and by 267 K (50%; +255 K) in 8 of decomposition, or 126 K (24%; +37 K) with graphite, against 86 K. Temperatures outside 50 to 650 °C count as those ends, and without graphite 9 of the 15 precursors didn't decompose below 650 °C. Most of the processes that grew the metal burn the ligands of Ru, Rh or Ir, and none confirms the model's growth from a chloride, or of a silicide or an aluminide.", "The model also missed our pass mark on published processes for Co, Cu, Ni, Pt, W and four nitrides, with no silicide or aluminide among them. They were listed beforehand, but the model was then changed after runs on closely related cycles, and a few weren't calculated. In rev-vdW-DF2 it grew the metal in 13 of 15 that did (7 if every adsorbate crowds every other, and 4 in RPBE), though two of those were only a Cu precursor's own decomposition. The count stayed at 13 until more of nitrogen's steps were added, which made it 14, but that came after these results had been seen, so the gain is no test. It grew the metal in just 2 of 12 more that had been set aside as poorer tests. It grew a conducting nitride in 2 of 10 that did, and only from 450 °C. Of 28 that gave an oxide, another nitride or nothing, it wrongly grew the conductor in 11 (4 with that crowding), and nothing in 14. With O₂ or O₃ as the only co-reactant, all 12 processes of Co, Cu, Ni and W really gave oxides, but it gave the metal in 7. It was off by a mean 122 K (23% of the absolute temperature; +89 K with its sign) in 11 lowest reported temperatures of growth, most of all on the nitrides, against 79 K for guessing their median. In 11 temperatures of decomposition, many only bounds and none on Cu or Ni, it was off by 264 K (51%; +264 K), or 135 K (26%; +84 K) with graphite, against 66 K. Those figures count as 650 °C the 2 that didn't grow below that, and the 7 that didn't decompose (1 with graphite).", "Against the tabulated enthalpies of 26 whole reactions of 12 precursors (halides, carbonyls and RuO₄), for each molecule of precursor, the mean absolute error was 1.57 eV (47% of the mean size) in rev-vdW-DF2, 1.59 (47%) in r²SCAN+rVV10, 1.94 (57%) in optB88-vdW and 1.76 (52%) in RPBE. Every one was too far uphill in every method, so the methods' spread doesn't show this error. VASP repeated three of them in all but RPBE, and was a further 0.05 to 0.36 eV uphill (2% to 13% of the error). In rev-vdW-DF2, 93 differences between them of over 0.3 eV (5.1 on average) were 15% off, and 95% had the right sign. So rev-vdW-DF2 missed our pass mark (0.5 eV and 15%). For 3 that burn two precursors' ligands, the mean absolute error was 5.53 eV (8.9% of the mean size) in rev-vdW-DF2, 4.46 (7.1%) in r²SCAN+rVV10, 5.67 (9.1%) in optB88-vdW and 4.88 (7.8%) in RPBE. So rev-vdW-DF2 missed our pass mark (the same).", "Against 15 barriers of small molecules on Ru, Rh, Ir and NiAl, derived from measurements (three are those of functionals that match molecular beams, one of them RPBE), the mean absolute error was 0.41 eV (46% of the mean size) in rev-vdW-DF2, 0.50 (55%) in r²SCAN+rVV10, 0.35 (39%) in optB88-vdW and 0.16 (18%) in RPBE. On average rev-vdW-DF2 put the 7 from the gas 0.56 eV (77%) too low, the 5 splittings on the surface 0.29 eV (31%) too low and the 3 recombinations 0.28 eV (22%) too high. In rev-vdW-DF2, 29 differences between them of over 0.2 eV (0.87 on average) were 58% off, and 86% had the right sign. So rev-vdW-DF2 missed our pass mark (0.2 eV and 25%, with differences under 50% off and 85% right in sign). RPBE met it. Trends between faces are barely tested. No measured case had a halogen, a precursor or a large ligand, or was on Mo or a silicide.", "Against 9 binding energies of H, O and small molecules on Ru, Rh and Ir, derived from measurements, the mean absolute error was 0.33 eV (29% of the mean size) in rev-vdW-DF2, 0.49 (43%) in r²SCAN+rVV10, 0.33 (29%) in optB88-vdW and 0.29 (25%) in RPBE. In rev-vdW-DF2, all of them were too strong. RPBE's error is mostly that of NH₃ and two alkanes, which it binds too weakly or not at all. In rev-vdW-DF2, 7 differences between them of over 0.2 eV (0.61 on average) were 25% off, and 100% had the right sign. So rev-vdW-DF2 missed our pass mark (0.2 eV and 25%, with differences under 50% off and 85% right in sign). Trends between faces are barely tested. No measured case had a halogen, a precursor or a large ligand, or was on Mo or a compound."], "this_network": {"fragments": 88, "steps": {"with a saddle": 130, "with no saddle on their lowest proposed path": 2, "with an estimated top": 2, "left out for want of a value": 2}, "layers": 13, "left_out": ["WH* + H* → W* + H2*", "WH2* + H* → WH* + H2*"]}, "how_steps_are_given": "Each functional's list is the reaction energy and the barrier (electronic, in eV), and log10 of the rate constant per second at 200, 300 and 400 °C. All are for the bare face, and count from reactants that lie apart, so crowding changes them. A rate is the constant times each reactant's coverage, and a landing's is for one site at its dose's pressure. The bonds and the prefactor are rev-vdW-DF2's, and the prefactor goes with the electronic barrier at 300 °C. The lists of fastest steps rank only scissions, chosen transfers and desorption, and not additions or most other reverse steps, which may be faster.", "cycle": {"simulation": "rev-vdW-DF2's at 400 °C", "outcome": "no growth of W, with solid C favoured", "route": "A closed route for one unit of film, which doesn't run at any useful rate. It's pieced together from the commonest steps in any of that simulation's cycles, with a preference for taking up a co-reactant and for ordinary by-products.", "net": {"reaction": "WH2Cp2(g) + 4/17 (CH3)3CNH2(g) → W(s) + 62/17 CH3CCH(g) + 2/17 N2(g)", "electronic energy, and free energy at 200, 300 and 400 °C with each gas at 1 bar, in eV": {"rev-vdW-DF2": [5.04, 2.47, 1.96, 1.45], "r²SCAN+rVV10": [5.29, 2.72, 2.21, 1.7], "optB88-vdW": [4.82, 2.24, 1.73, 1.22], "RPBE": [4.02, 1.44, 0.93, 0.43]}, "agreement": "The functionals agree on the sign at 300 °C, where they differ by up to 1.28 eV, or 75% of its mean size.", "by_other_methods": {"about": "Enthalpy at 298 K, partly from measurement. The gases and the solid's free atoms are in each method, in Gaussians, with rev-vdW-DF2's vibrations. The atoms condense by their elements' measured enthalpies of sublimation (CRC Handbook, 2000), and a compound forms from its elements in rev-vdW-DF2. It has no spin–orbit coupling, whose lowering of a heavy atom would put deposition further downhill. No rate or simulation uses it. Against the tabulated enthalpies of 12 reductions of gaseous halides and oxides by H₂, the mean absolute error was 0.46 eV (20% of the mean size) in ωB97M-V, 0.55 (23%) in ωB97M(2) and 0.35 (15%) in CCSD(T). So ωB97M-V missed our pass mark (0.5 eV and 15%). On the 26 reactions by which the slabs' methods were checked, the mean absolute error was 0.72 eV (21% of the mean size) in ωB97M-V, 0.85 (25%) in ωB97M(2) and 0.32 (9.4%) in CCSD(T). On the 3 that burn ligands, the mean absolute error was 1.68 eV (2.7% of the mean size) in ωB97M-V, 1.68 (2.7%) in ωB97M(2) and 0.32 (2.1%) in CCSD(T) (on the 1 that gave a value). No scored case had Rh or Ir.", "enthalpy_at_25_°C_eV": {"CCSD(T)": 4.54, "ωB97M-V": 4.4, "ωB97M(2)": 5.19}}}, "doses": [{"dose": "WH2Cp2", "sum": "WH2Cp2(g) + 28/17 CCHCC* → W(s) + 58/17 CH3CCH(g) + 54/17 C2*", "steps": [{"step": "WH2Cp2(g) → WH2Cp2*", "rev-vdW-DF2": [-5.02, 0.0, 3.7, 3.6, 3.6], "r²SCAN+rVV10": [-5.53, 0.0, 3.7, 3.6, 3.6], "optB88-vdW": [-4.8, 0.0, 3.7, 3.6, 3.6], "RPBE": [-2.82, 0.0, 3.7, 3.6, 3.6]}, {"step": "WH2Cp2* → WHCp2* + H*", "rev-vdW-DF2": [-0.16, 0.25, 11.5, 11.9, 12.2], "r²SCAN+rVV10": [-0.29, 0.2, 12.0, 12.3, 12.5], "optB88-vdW": [-0.1, 0.3, 11.0, 11.5, 11.8], "RPBE": [-0.23, 0.23, 11.7, 12.1, 12.3], "bonds_at_the_saddle": "W–H 2.35 Å", "log10_prefactor": 14.1}, {"step": "WHCp2* → WCp2* + H*", "rev-vdW-DF2": [-0.19, 0.14, 12.1, 12.2, 12.4], "r²SCAN+rVV10": [-0.31, 0.14, 12.1, 12.3, 12.4], "optB88-vdW": [-0.13, 0.18, 11.6, 11.9, 12.0], "RPBE": [-0.13, 0.25, 11.0, 11.3, 11.6], "bonds_at_the_saddle": "W–H 2.36 Å", "log10_prefactor": 13.5}, {"step": "WCp2* → W(cyclo[CCHCHCHCH])(Cp)* + H*", "rev-vdW-DF2": [-0.73, 0.35, 10.6, 11.0, 11.3], "r²SCAN+rVV10": [-0.8, 0.35, 10.6, 11.0, 11.3], "optB88-vdW": [-0.79, 0.42, 9.8, 10.4, 10.8], "RPBE": [-0.84, 0.43, 9.7, 10.3, 10.7], "bonds_at_the_saddle": "C–H 1.53 Å", "log10_prefactor": 14.1}, {"step": "W(cyclo[CCHCHCHCH])(Cp)* → W(Cp)* + cyclo[CCHCHCHCH]*", "rev-vdW-DF2": [0.56, 0.95, 3.0, 4.7, 6.0], "r²SCAN+rVV10": [0.37, 1.03, 2.1, 4.0, 5.3], "optB88-vdW": [0.55, 0.93, 3.2, 4.9, 6.1], "RPBE": [0.27, 0.86, 3.9, 5.5, 6.6], "bonds_at_the_saddle": "W–C 3.32 Å", "log10_prefactor": 13.1}, {"step": "W(Cp)* → W* + (Cp)*", "note": "Its lowest proposed path only rose, with no saddle, so the barrier is a lower bound for that path.", "rev-vdW-DF2": [-0.06, 0.13, 11.3, 11.3, 11.3], "r²SCAN+rVV10": [-0.09, 0.14, 11.2, 11.2, 11.2], "optB88-vdW": [0.12, 0.33, 9.1, 9.5, 9.8], "RPBE": [0.57, 0.87, 3.4, 4.8, 5.8], "log10_prefactor": 12.4}, {"step": "(Cp)* → CHCHCHCHCH*", "rev-vdW-DF2": [-0.74, 0.48, 8.3, 9.1, 9.6], "r²SCAN+rVV10": [-0.9, 0.47, 8.3, 9.1, 9.6], "optB88-vdW": [-0.66, 0.5, 8.0, 8.9, 9.5], "RPBE": [-0.61, 0.5, 8.0, 8.8, 9.4], "bonds_at_the_saddle": "C–C 1.98 Å", "log10_prefactor": 13.2}, {"step": "cyclo[CCHCHCHCH]* → CHCHCHCHC*", "rev-vdW-DF2": [-1.03, 0.41, 9.3, 10.0, 10.5], "r²SCAN+rVV10": [-1.13, 0.45, 8.9, 9.7, 10.2], "optB88-vdW": [-1.03, 0.42, 9.2, 9.9, 10.4], "RPBE": [-1.02, 0.42, 9.2, 9.9, 10.4], "bonds_at_the_saddle": "C–C 1.94 Å", "log10_prefactor": 13.6}, {"step": "CHCHCHCHCH* → CHCHCHCHC* + H*", "rev-vdW-DF2": [-0.57, 0.38, 9.8, 10.5, 10.9], "r²SCAN+rVV10": [-0.68, 0.43, 9.3, 10.1, 10.6], "optB88-vdW": [-0.63, 0.35, 10.2, 10.8, 11.2], "RPBE": [-0.68, 0.33, 10.4, 10.9, 11.3], "bonds_at_the_saddle": "C–H 1.54 Å", "log10_prefactor": 13.8}, {"step": "CHCHCHCHC* → CHCCHCHC* + H*", "times": "2", "rev-vdW-DF2": [-0.84, 0.3, 10.7, 11.1, 11.3], "r²SCAN+rVV10": [-1.01, 0.26, 11.1, 11.4, 11.6], "optB88-vdW": [-0.77, 0.37, 9.9, 10.4, 10.8], "RPBE": [-0.81, 0.38, 9.8, 10.3, 10.7], "bonds_at_the_saddle": "C–H 1.42 Å", "log10_prefactor": 13.7}, {"step": "CHCCHCHC* → CCHCHC* + CH*", "times": "2", "rev-vdW-DF2": [-0.34, 0.93, 4.2, 5.8, 7.0], "r²SCAN+rVV10": [-0.53, 0.94, 4.1, 5.8, 6.9], "optB88-vdW": [-0.33, 0.95, 4.0, 5.7, 6.9], "RPBE": [-0.42, 0.95, 4.0, 5.7, 6.9], "bonds_at_the_saddle": "C–C 2.03 Å", "log10_prefactor": 14.0}, {"step": "CCHCHC* → CCHCC* + H*", "times": "2", "rev-vdW-DF2": [-0.03, 0.98, 3.6, 5.2, 6.4], "r²SCAN+rVV10": [-0.11, 1.03, 3.1, 4.8, 6.0], "optB88-vdW": [0.05, 1.07, 2.7, 4.5, 5.7], "RPBE": [0.05, 1.08, 2.6, 4.4, 5.6], "bonds_at_the_saddle": "C–H 1.41 Å", "log10_prefactor": 13.9}, {"step": "CCHCC* → CHC* + C2*", "times": "62/17", "rev-vdW-DF2": [-1.31, 0.26, 10.4, 10.8, 11.1], "r²SCAN+rVV10": [-1.62, 0.16, 11.5, 11.7, 11.9], "optB88-vdW": [-1.29, 0.31, 9.8, 10.4, 10.7], "RPBE": [-1.33, 0.33, 9.7, 10.2, 10.6], "bonds_at_the_saddle": "C–C 1.80 Å", "log10_prefactor": 13.1}, {"step": "CHC* → C2* + H*", "times": "62/17", "rev-vdW-DF2": [-0.15, 1.0, 3.8, 5.5, 6.7], "r²SCAN+rVV10": [-0.28, 1.04, 3.5, 5.2, 6.4], "optB88-vdW": [-0.13, 1.04, 3.5, 5.2, 6.4], "RPBE": [-0.12, 1.08, 3.0, 4.9, 6.1], "bonds_at_the_saddle": "C–H 1.61 Å", "log10_prefactor": 14.3}, {"step": "C2* → 2 C*", "times": "12/17", "rev-vdW-DF2": [0.17, 1.89, -6.3, -2.8, -0.4], "r²SCAN+rVV10": [0.07, 1.94, -6.9, -3.3, -0.8], "optB88-vdW": [0.24, 1.89, -6.3, -2.8, -0.4], "RPBE": [0.37, 1.86, -6.0, -2.6, -0.2], "bonds_at_the_saddle": "C–C 2.04 Å", "log10_prefactor": 13.8}, {"step": "C* + H* → CH*", "times": "24/17", "rev-vdW-DF2": [-0.11, 1.17, 1.2, 3.3, 4.8], "r²SCAN+rVV10": [-0.01, 1.26, 0.3, 2.6, 4.2], "optB88-vdW": [-0.17, 1.16, 1.3, 3.4, 4.9], "RPBE": [-0.25, 1.06, 2.4, 4.3, 5.7], "bonds_at_the_saddle": "C–H 1.58 Å", "log10_prefactor": 13.6}, {"step": "C2* + CH* → CHCC*", "times": "58/17", "rev-vdW-DF2": [1.25, 1.59, -3.8, -0.8, 1.2], "r²SCAN+rVV10": [1.45, 1.79, -5.9, -2.6, -0.3], "optB88-vdW": [1.28, 1.62, -4.1, -1.1, 1.0], "RPBE": [1.31, 1.65, -4.5, -1.4, 0.7], "bonds_at_the_saddle": "C–C 1.90 Å", "log10_prefactor": 13.1}, {"step": "CHCC* + H* → CH2CC*", "times": "58/17", "rev-vdW-DF2": [0.29, 1.09, 1.7, 3.8, 5.2], "r²SCAN+rVV10": [0.48, 1.2, 0.6, 2.8, 4.4], "optB88-vdW": [0.18, 1.1, 1.7, 3.7, 5.2], "RPBE": [0.15, 1.09, 1.8, 3.8, 5.2], "bonds_at_the_saddle": "C–H 1.43 Å", "log10_prefactor": 13.4}, {"step": "CH2CC* + H* → CH3CC*", "times": "58/17", "rev-vdW-DF2": [-0.13, 0.59, 6.7, 7.9, 8.7], "r²SCAN+rVV10": [-0.05, 0.67, 5.8, 7.1, 8.0], "optB88-vdW": [-0.18, 0.62, 6.4, 7.6, 8.4], "RPBE": [-0.23, 0.61, 6.5, 7.6, 8.5], "bonds_at_the_saddle": "C–H 1.62 Å", "log10_prefactor": 13.0}, {"step": "CH3CC* + H* → CH3CCH*", "times": "58/17", "rev-vdW-DF2": [0.02, 1.15, 1.6, 3.7, 5.2], "r²SCAN+rVV10": [0.12, 1.32, -0.3, 2.2, 3.9], "optB88-vdW": [0.0, 1.15, 1.6, 3.7, 5.2], "RPBE": [0.02, 1.18, 1.2, 3.4, 5.0], "bonds_at_the_saddle": "C–H 1.67 Å", "log10_prefactor": 13.8}, {"step": "CH3CCH* → CH3CCH(g)", "times": "58/17", "rev-vdW-DF2": [4.42, 4.42, -28.8, -20.7, -15.0], "r²SCAN+rVV10": [4.91, 4.91, -34.0, -25.0, -18.7], "optB88-vdW": [4.23, 4.23, -26.8, -19.1, -13.6], "RPBE": [3.52, 3.52, -19.2, -12.8, -8.3], "log10_prefactor": 18.1}, {"step": "W* → W(s)", "reaction_energy_eV": {"rev-vdW-DF2": -1.3, "r²SCAN+rVV10": -1.36, "optB88-vdW": -1.22, "RPBE": -1.2}}]}, {"dose": "(CH3)3CNH2", "sum": "4/17 (CH3)3CNH2(g) + 54/17 C2* → 4/17 CH3CCH(g) + 28/17 CCHCC* + 2/17 N2(g)", "steps": [{"step": "(CH3)3CNH2(g) → (CH3)3CNH2*", "times": "4/17", "rev-vdW-DF2": [-1.41, 0.0, 5.0, 4.9, 4.9], "r²SCAN+rVV10": [-1.6, 0.0, 5.0, 4.9, 4.9], "optB88-vdW": [-1.46, 0.0, 5.0, 4.9, 4.9], "RPBE": [-0.43, 0.0, 4.7, 4.2, 3.8]}, {"step": "(CH3)3CNH2* → CH3C(CH2)(CH3)NH2* + H*", "times": "4/17", "rev-vdW-DF2": [-0.66, 0.59, 7.3, 8.1, 8.7], "r²SCAN+rVV10": [-0.83, 0.58, 7.4, 8.2, 8.8], "optB88-vdW": [-0.55, 0.68, 6.3, 7.3, 8.1], "RPBE": [-0.38, 0.79, 5.1, 6.4, 7.2], "bonds_at_the_saddle": "C–H 1.50 Å", "log10_prefactor": 13.3}, {"step": "CH3C(CH2)(CH3)NH2* → CH3C(CH)(CH3)NH2* + H*", "times": "4/17", "rev-vdW-DF2": [-0.73, 0.48, 9.4, 10.0, 10.5], "r²SCAN+rVV10": [-0.89, 0.46, 9.6, 10.2, 10.7], "optB88-vdW": [-0.65, 0.57, 8.4, 9.2, 9.8], "RPBE": [-0.62, 0.61, 8.0, 8.9, 9.6], "bonds_at_the_saddle": "C–H 1.51 Å", "log10_prefactor": 14.3}, {"step": "CH3C(CH)(CH3)NH2* → CH3C(C)(CH3)NH2* + H*", "times": "4/17", "rev-vdW-DF2": [-0.72, 0.24, 11.4, 11.8, 12.0], "r²SCAN+rVV10": [-0.89, 0.24, 11.4, 11.8, 12.0], "optB88-vdW": [-0.69, 0.25, 11.3, 11.6, 11.9], "RPBE": [-0.77, 0.25, 11.3, 11.6, 11.8], "bonds_at_the_saddle": "C–H 1.63 Å", "log10_prefactor": 13.8}, {"step": "CH3C(C)(CH3)NH2* → CH3C(C)CH3* + NH2*", "times": "4/17", "rev-vdW-DF2": [-0.57, 0.83, 5.5, 6.9, 7.9], "r²SCAN+rVV10": [-0.58, 0.83, 5.4, 6.9, 7.9], "optB88-vdW": [-0.59, 0.82, 5.5, 6.9, 7.9], "RPBE": [-0.51, 0.93, 4.4, 6.0, 7.2], "bonds_at_the_saddle": "C–N 1.96 Å", "log10_prefactor": 14.2}, {"step": "CH3C(C)CH3* → CH3C(C)CH2* + H*", "times": "4/17", "rev-vdW-DF2": [-0.7, 0.48, 8.7, 9.3, 9.8], "r²SCAN+rVV10": [-0.88, 0.4, 9.4, 10.0, 10.4], "optB88-vdW": [-0.57, 0.57, 7.6, 8.5, 9.1], "RPBE": [-0.53, 0.63, 7.1, 8.0, 8.7], "bonds_at_the_saddle": "C–H 1.44 Å", "log10_prefactor": 13.5}, {"step": "CH3C(C)CH2* → CH3C(C)CH* + H*", "times": "4/17", "rev-vdW-DF2": [-0.56, 0.4, 10.4, 10.9, 11.3], "r²SCAN+rVV10": [-0.77, 0.4, 10.3, 10.9, 11.3], "optB88-vdW": [-0.49, 0.43, 10.1, 10.7, 11.1], "RPBE": [-0.58, 0.38, 10.6, 11.1, 11.5], "bonds_at_the_saddle": "C–H 1.53 Å", "log10_prefactor": 14.4}, {"step": "CH3C(C)CH* → CH3CC* + CH*", "times": "4/17", "rev-vdW-DF2": [-1.24, 0.39, 8.7, 9.4, 9.9], "r²SCAN+rVV10": [-1.44, 0.39, 8.7, 9.4, 9.9], "optB88-vdW": [-1.21, 0.42, 8.4, 9.1, 9.7], "RPBE": [-1.23, 0.49, 7.7, 8.6, 9.2], "bonds_at_the_saddle": "C–C 1.84 Å", "log10_prefactor": 12.8}, {"step": "NH2* → NH* + H*", "times": "4/17", "rev-vdW-DF2": [-0.98, 0.58, 9.0, 9.8, 10.3], "r²SCAN+rVV10": [-1.17, 0.51, 9.7, 10.3, 10.8], "optB88-vdW": [-0.92, 0.66, 8.1, 9.0, 9.7], "RPBE": [-0.89, 0.66, 8.2, 9.1, 9.7], "bonds_at_the_saddle": "N–H 1.23 Å", "log10_prefactor": 14.8}, {"step": "CH* → C* + H*", "times": "4/17", "rev-vdW-DF2": [0.11, 1.28, 0.6, 2.8, 4.4], "r²SCAN+rVV10": [0.01, 1.27, 0.7, 2.9, 4.4], "optB88-vdW": [0.17, 1.33, 0.1, 2.3, 4.0], "RPBE": [0.25, 1.32, 0.2, 2.5, 4.1], "bonds_at_the_saddle": "C–H 1.58 Å", "log10_prefactor": 14.1}, {"step": "NH* → H* + N*", "times": "2/17", "rev-vdW-DF2": [-0.22, 1.24, 1.7, 3.7, 5.2], "r²SCAN+rVV10": [-0.34, 1.28, 1.3, 3.4, 4.9], "optB88-vdW": [-0.2, 1.29, 1.2, 3.3, 4.8], "RPBE": [-0.24, 1.24, 1.7, 3.7, 5.2], "bonds_at_the_saddle": "N–H 1.36 Å", "log10_prefactor": 14.7}, {"step": "NH* + N* → NHN*", "times": "2/17", "rev-vdW-DF2": [2.31, 2.48, -13.4, -8.7, -5.5], "r²SCAN+rVV10": [2.51, 2.71, -15.7, -10.7, -7.2], "optB88-vdW": [2.33, 2.49, -13.4, -8.8, -5.5], "RPBE": [2.28, 2.46, -13.1, -8.5, -5.3], "bonds_at_the_saddle": "N–N 1.77 Å", "log10_prefactor": 13.1}, {"step": "NHN* → N2* + H*", "times": "2/17", "rev-vdW-DF2": [-0.36, 1.19, 2.4, 4.3, 5.7], "r²SCAN+rVV10": [-0.54, 1.24, 1.9, 3.9, 5.4], "optB88-vdW": [-0.29, 1.25, 1.8, 3.9, 5.3], "RPBE": [-0.37, 1.2, 2.3, 4.3, 5.6], "bonds_at_the_saddle": "N–H 1.45 Å", "log10_prefactor": 14.8}, {"step": "CH3CC* + H* → CH3CCH*", "times": "4/17", "values": "as above"}, {"step": "CH3CCH* → CH3CCH(g)", "times": "4/17", "values": "as above"}, {"step": "N2* → N2(g)", "times": "2/17", "rev-vdW-DF2": [1.7, 1.7, -1.6, 1.5, 3.6], "r²SCAN+rVV10": [2.02, 2.02, -5.1, -1.4, 1.2], "optB88-vdW": [1.55, 1.55, 0.0, 2.8, 4.8], "RPBE": [0.9, 0.9, 6.9, 8.5, 9.7], "log10_prefactor": 16.4}, {"step": "2 C* → C2*", "times": "2/17", "rev-vdW-DF2": [-0.17, 1.71, -4.8, -1.7, 0.5], "r²SCAN+rVV10": [-0.07, 1.87, -6.5, -3.1, -0.7], "optB88-vdW": [-0.24, 1.65, -4.1, -1.1, 1.0], "RPBE": [-0.37, 1.5, -2.5, 0.2, 2.2], "bonds_at_the_saddle": "C–C 2.04 Å", "log10_prefactor": 13.4}, {"step": "C2* + H* → CHC*", "times": "28/17", "rev-vdW-DF2": [0.15, 1.16, 1.2, 3.4, 4.9], "r²SCAN+rVV10": [0.28, 1.31, -0.4, 2.0, 3.7], "optB88-vdW": [0.13, 1.17, 1.1, 3.3, 4.8], "RPBE": [0.12, 1.2, 0.8, 3.0, 4.6], "bonds_at_the_saddle": "C–H 1.61 Å", "log10_prefactor": 13.6}, {"step": "CHC* + C2* → CCHCC*", "times": "28/17", "rev-vdW-DF2": [1.31, 1.57, -3.6, -0.7, 1.4], "r²SCAN+rVV10": [1.62, 1.78, -5.8, -2.5, -0.2], "optB88-vdW": [1.29, 1.6, -3.9, -0.9, 1.2], "RPBE": [1.33, 1.66, -4.5, -1.4, 0.7], "bonds_at_the_saddle": "C–C 1.80 Å", "log10_prefactor": 13.1}]}]}, "competing_reactions": {"fastest_steps_of_each_reactant_and_ligand": {"WH2Cp2*": [{"step": "WH2Cp2* → WHCp2* + H*", "values": "as above"}, {"step": "WH2Cp2* → WH2(Cp)* + (Cp)*", "rev-vdW-DF2": [-0.29, 0.46, 8.0, 8.8, 9.4], "r²SCAN+rVV10": [-0.49, 0.41, 8.6, 9.4, 9.8], "optB88-vdW": [-0.3, 0.52, 7.5, 8.4, 9.0], "RPBE": [-0.63, 0.4, 8.7, 9.4, 9.9], "bonds_at_the_saddle": "W–C 2.75 Å", "log10_prefactor": 12.9}, {"step": "WH2Cp2* → WH2(cyclo[CCHCHCHCH])(Cp)* + H*", "rev-vdW-DF2": [-0.81, 0.75, 6.8, 8.0, 8.8], "r²SCAN+rVV10": [-0.9, 0.83, 6.0, 7.3, 8.3], "optB88-vdW": [-0.81, 0.79, 6.4, 7.7, 8.6], "RPBE": [-0.84, 0.8, 6.3, 7.6, 8.5], "bonds_at_the_saddle": "C–H 1.69 Å", "log10_prefactor": 14.6}, {"step": "WH2Cp2* → WH2Cp2(g)", "rev-vdW-DF2": [5.02, 5.02, -36.2, -26.7, -20.1], "r²SCAN+rVV10": [5.53, 5.53, -41.6, -31.2, -24.0], "optB88-vdW": [4.8, 4.8, -33.9, -24.9, -18.5], "RPBE": [2.82, 2.82, -12.7, -7.4, -3.7], "log10_prefactor": 17.4}], "(CH3)3CNH2*": [{"step": "(CH3)3CNH2* → CH3C(CH2)(CH3)NH2* + H*", "values": "as above"}, {"step": "(CH3)3CNH2* → (CH3)3CNH2(g)", "rev-vdW-DF2": [1.41, 1.41, 2.7, 5.2, 6.9], "r²SCAN+rVV10": [1.6, 1.6, 0.7, 3.5, 5.5], "optB88-vdW": [1.46, 1.46, 2.2, 4.7, 6.5], "RPBE": [0.43, 0.43, 13.0, 13.1, 13.1], "log10_prefactor": 17.6}], "(Cp)*": [{"step": "(Cp)* → CHCHCHCHCH*", "values": "as above"}, {"step": "(Cp)* → cyclo[CCHCHCHCH]* + H*", "rev-vdW-DF2": [-0.29, 0.91, 5.3, 6.8, 7.8], "r²SCAN+rVV10": [-0.45, 0.95, 4.9, 6.5, 7.5], "optB88-vdW": [-0.25, 0.95, 4.9, 6.5, 7.5], "RPBE": [-0.27, 0.94, 5.1, 6.6, 7.6], "bonds_at_the_saddle": "C–H 1.63 Å", "log10_prefactor": 14.8}]}, "the_precursor_alone": {"about": "One dose and purge of the precursor on the clean face at 400 °C, in rev-vdW-DF2's simulation.", "gases_given_off_less_taken_up_per_nm2": {"H2(g)": 8.4, "WH2Cp2(g)": -1.6, "C2H2(g)": 0.051}, "left_on_each_nm2": {"C2*": 4.7, "CCHCC*": 1.3, "CHCCHCHC*": 0.13}, "one_of_its_routes": "WH2Cp2(g) → W(s) + 2 CCHCC* + 5 H2(g) + C2*", "steps": [{"step": "WH2Cp2(g) → WH2Cp2*", "values": "as above"}, {"step": "WH2Cp2* → WHCp2* + H*", "values": "as above"}, {"step": "WHCp2* → WCp2* + H*", "values": "as above"}, {"step": "WCp2* → W(cyclo[CCHCHCHCH])(Cp)* + H*", "values": "as above"}, {"step": "W(cyclo[CCHCHCHCH])(Cp)* → W(Cp)* + cyclo[CCHCHCHCH]*", "values": "as above"}, {"step": "W(Cp)* → W* + (Cp)*", "values": "as above"}, {"step": "(Cp)* → CHCHCHCHCH*", "values": "as above"}, {"step": "cyclo[CCHCHCHCH]* → CHCHCHCHC*", "values": "as above"}, {"step": "CHCHCHCHCH* → CHCHCHCHC* + H*", "values": "as above"}, {"step": "CHCHCHCHC* → CHCCHCHC* + H*", "times": "2", "values": "as above"}, {"step": "CHCCHCHC* → CCHCHC* + CH*", "times": "2", "values": "as above"}, {"step": "CCHCHC* → CCHCC* + H*", "times": "2", "values": "as above"}, {"step": "CH* → C* + H*", "times": "2", "values": "as above"}, {"step": "2 C* → C2*", "values": "as above"}, {"step": "2 H* → H2*", "times": "5", "rev-vdW-DF2": [1.03, 1.07, 2.5, 4.6, 6.0], "r²SCAN+rVV10": [1.21, 1.23, 0.6, 3.0, 4.8], "optB88-vdW": [1.0, 1.05, 2.8, 4.7, 6.1], "RPBE": [1.01, 1.06, 2.7, 4.7, 6.1], "bonds_at_the_saddle": "H–H 1.05 Å", "log10_prefactor": 14.0}, {"step": "H2* → H2(g)", "times": "5", "rev-vdW-DF2": [0.43, 0.43, 10.3, 11.0, 11.5], "r²SCAN+rVV10": [0.58, 0.58, 8.8, 9.7, 10.4], "optB88-vdW": [0.37, 0.37, 11.0, 11.5, 11.9], "RPBE": [0.25, 0.25, 12.2, 12.6, 12.8], "log10_prefactor": 14.8}, {"step": "W* → W(s)", "values": "as above"}]}, "by_thermodynamics": {"about": "Each reactant's most favourable overall reaction by itself or with the film, whatever its rate, among the calculated solids and this network's gases, by rev-vdW-DF2's free energy at 300 °C.", "WH2Cp2": {"reaction": "9 W(s) + WH2Cp2(g) → 10 WC(s) + 6 H2(g)", "electronic energy, and free energy at 200, 300 and 400 °C with each gas at 1 bar, in eV": {"rev-vdW-DF2": [-6.65, -10.3, -10.79, -11.28], "r²SCAN+rVV10": [-6.09, -9.73, -10.22, -10.72], "optB88-vdW": [-6.27, -9.92, -10.41, -10.9], "RPBE": [-3.11, -6.76, -7.25, -7.74]}, "agreement": "The functionals agree on the sign at 300 °C, where they differ by up to 3.54 eV, or 37% of its mean size."}, "(CH3)3CNH2": {"reaction": "6 W(s) + (CH3)3CNH2(g) → W2N(s) + 4 WC(s) + 11/2 H2(g)", "electronic energy, and free energy at 200, 300 and 400 °C with each gas at 1 bar, in eV": {"rev-vdW-DF2": [-0.35, -3.87, -4.34, -4.81], "r²SCAN+rVV10": [0.3, -3.22, -3.69, -4.16], "optB88-vdW": [-0.29, -3.8, -4.27, -4.75], "RPBE": [1.54, -1.97, -2.44, -2.92]}, "agreement": "The functionals agree on the sign at 300 °C, where they differ by up to 1.90 eV, or 52% of its mean size."}}, "decomposition_in_the_gas": {"method": "Single points in Gaussian bases in our DFT code, on PBE0-D3(BJ) structures, for the single steps that a search with the learned potential OrbMol-v2 found likeliest. Saddles have transition-state theory's rates, and bonds that break without one a ceiling, from rejoining at every collision. The rates are for 10 Pa of the vapour in 100 Pa of N2, and are forward ones alone, so less is lost where the products rejoin. Surfaces, chains and routes of several steps aren't counted, and can be far faster. Against 5 measured rates of silanes' and aluminium alkyls' eliminations at high pressure, the rates were off by a mean factor of 18.1 in ωB97M-V, 19.8 in PBE0-D3(BJ) and 86.0 in r²SCAN-D4. As free-energy barriers, in ωB97M-V, 8 differences between them of over 0.2 eV (0.68 on average) were 29% off, and 100% had the right sign. So ωB97M-V missed our pass mark (tenfold, with differences under 50% off and 85% right in sign). No transition metal's rate was checked, nor the slowing at low pressure. These rates aren't in the simulation.", "WH2Cp2": {"fastest_at_400_°C": "WH2Cp2 → WCp2 + H2", "doubts": ["Some of these results are doubtful; see the notes after them."], "log10 of a ceiling on the calculated channels' forward rate per second at 200, 300 and 400 °C": {"ωB97M-V": [0.0, 3.2, 5.3], "PBE0-D3(BJ)": [-0.8, 2.5, 4.8], "r²SCAN-D4": [-0.6, 2.7, 5.0], "ωB97M(2)": [-3.0, 0.8, 3.4], "CCSD(T)": [-1.4, 2.0, 4.4]}, "notes_on_the_results": {"doubts": ["The fastest channel, WH2Cp2 → WCp2 + H2, needs a change of spin, so its real rate may be lower by many powers of ten."]}}, "(CH3)3CNH2": {"fastest_at_400_°C": "(CH3)3CNH2 → CH3C(CH3)NH2 + CH3", "log10 of a ceiling on the calculated channels' forward rate per second at 200, 300 and 400 °C": {"ωB97M-V": [-17.9, -11.6, -7.0], "PBE0-D3(BJ)": [-16.1, -9.9, -5.6], "r²SCAN-D4": [-13.8, -7.9, -3.9], "ωB97M(2)": [-18.6, -12.3, -7.6], "CCSD(T)": [-18.3, -11.8, -7.1]}}}}, "simulated_growth": {"about": "Simulated every 25 °C. Growth is the metal's atoms a nm² in the last cycle, and counts from 0.15. It's unlimited, as in chemical vapour deposition, if it's over 30 or if a dose of the precursor by itself still deposits over a quarter as much after 200 to 1,900 s of it, on the shared steps, which lack any traps or routes that this cycle's add. That deposit may then still be changing, by tenfold or more. What one reactant deposits otherwise is named at about that share, and etching is a net loss of the metal. Such rates assume an endless supply of gas. Self-limited growth needn't be saturated, since the cycle may clear the residues that stop a reactant by itself. A window is where growth is self-limited, the metal's share of the deposit is within 9 at.% of the film's, the precursor doesn't go on depositing with its residues, and no foreign solid is named. One is named only if it's favoured at the end of every dose (in unlimited growth, of the precursor's), among the elements and the incomplete set of compounds, nearly all binary, that were calculated. The face also has to hold over one atom a nm² of each of its foreign elements, even if only in whole ligands, so a solid may be favoured within a window too. Of several, the one that gains most for each of its atoms is named, though another may be more stable. All four functionals put every checked deposition from a halide, a carbonyl or RuO4 too far uphill, by about half of its enthalpy's mean size, so a lack of growth, or etching, may be false even where they agree.", "doubt": "As the precursor lands, a ligand already lets go of much of its hold on the metal, so its binding includes that, and its first barriers aren't those of the whole molecule. Whether a search finds such a form is partly chance, and can make similar precursors' binding differ by over 2 eV. The precursor's carbon has no sink in the model's main runs, so any that stays shuts the face, and limits the growth by assumption. A lack of deposition by the precursor alone, or a window's upper end, is therefore no sign that it's stable. In the other limit, if its carbon can also become graphite with no barrier, which may be too easy, the precursor alone first goes on depositing at 150 °C in rev-vdW-DF2. Only bare C atoms and chains become graphite, so any other fragments can jam the face, and delay that by over 100 K.", "rev-vdW-DF2": {"outcomes": {"50 to 650 °C": "no growth of W, with solid C favoured"}, "°C": [100, 150, 200, 250, 300, 350, 400], "W in a cycle": [0, 0, 0, 0, 0, 0, 0], "W from the precursor alone, with no sink for its carbon": [0, 0, 0, 0, 0, 0, 0], "W from the precursor alone, if its residues can form solids, and its carbon graphite, with no barrier": [0, 0.72, 2.1, 7.6, 89, 930, 7000], "C left in broken ligands by its first dose": [18, 18, 18, 17, 17, 16, 15], "at_400_°C_where_the_cycles_give_no_growth": {"left_on_each_nm2": {"C2*": 5.1, "CCHCC*": 1.2}}}, "r²SCAN+rVV10": {"outcomes": {"50 to 650 °C": "no growth of W, with solid C favoured"}, "°C": [100, 150, 200, 250, 300, 350, 400], "W in a cycle": [0, 0, 0, 0, 0, 0, 0], "W from the precursor alone, with no sink for its carbon": [0, 0, 0, 0, 0, 0, 0], "W from the precursor alone, if its residues can form solids, and its carbon graphite, with no barrier": [0, 0.017, 1.6, 3.0, 22, 220, 1900], "C left in broken ligands by its first dose": [15, 18, 18, 18, 17, 16, 16], "at_400_°C_where_the_cycles_give_no_growth": {"left_on_each_nm2": {"C2*": 6.1, "CCHCC*": 0.59}}}, "optB88-vdW": {"outcomes": {"50 to 650 °C": "no growth of W, with solid C favoured"}, "°C": [100, 150, 200, 250, 300, 350, 400], "W in a cycle": [0, 0, 0, 0, 0, 0, 0], "W from the precursor alone, with no sink for its carbon": [0, 0, 0, 0, 0, 0, 0], "W from the precursor alone, if its residues can form solids, and its carbon graphite, with no barrier": [0, 0.89, 2.0, 6.6, 82, 880, 6200], "C left in broken ligands by its first dose": [18, 18, 18, 17, 17, 16, 16], "at_400_°C_where_the_cycles_give_no_growth": {"left_on_each_nm2": {"C2*": 4.6, "CCHCC*": 1.5}}}, "RPBE": {"outcomes": {"50 to 650 °C": "no growth of W, with solid C favoured"}, "°C": [100, 150, 200, 250, 300, 350, 400], "W in a cycle": [0, 0, 0, 0, 0, 0, 0], "W from the precursor alone, with no sink for its carbon": [0, 0, 0, 0, 0, 0, 0], "W from the precursor alone, if its residues can form solids, and its carbon graphite, with no barrier": [0.15, 2.3, 26, 450, 5000, 37000, 100000], "C left in broken ligands by its first dose": [18, 18, 17, 16, 15, 14, 14], "at_400_°C_where_the_cycles_give_no_growth": {"left_on_each_nm2": {"C2*": 7.0}, "most_limiting_step": "The face is still slowly filling with C, of which the doses remove less than they bring."}}, "rev-vdW-DF2, if every adsorbate crowds every other": {"50 to 75 °C": "no growth of W, with solid WC favoured", "100 to 650 °C": "no growth of W, with solid C favoured"}}, "one_simulated_cycle": {"about": "Cycle 100 of rev-vdW-DF2's simulation at 400 °C, on each nm². Only the largest amounts are given.", "doses": [{"dose": "WH2Cp2", "gases_given_off_less_taken_up": {}, "left_after_its_purge": {"C2*": 5.1, "CCHCC*": 1.2}}, {"dose": "(CH3)3CNH2", "gases_given_off_less_taken_up": {}, "left_after_its_purge": {"C2*": 5.1, "CCHCC*": 1.2}}]}, "simulated_window_up_to_400_°C": {"rev-vdW-DF2": "none", "r²SCAN+rVV10": "none", "optB88-vdW": "none", "RPBE": "none", "agreement": "No functional has one.", "rev-vdW-DF2, if every adsorbate crowds every other": "none", "rev-vdW-DF2, if the steps whose tops weren't found have no barrier": "none"}}